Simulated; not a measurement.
{"formula": "SrMnN2", "space_group": "Cmce", "property": "magnetic ordering temperature, exchange couplings and magnons", "method": {"name": "r²SCAN linear response, with a classical Monte Carlo", "program": "The DFT code and UppASD 6.0.2"}, "notes": ["These values belong to the calculated collinear order, which may well not be the real one, and another order would have others.", "The spins are turned slightly, with all the electrons free to relax, and the energy is mapped on E = −Σ J e·e over pairs of unit vectors, so a positive J favours parallel spins.", "The model leaves out anisotropy, which can hold a collinear order against a small gain.", "The Curie–Weiss temperature is much rougher than an ordering temperature, and can have the wrong sign where couplings compete.", "A coupling's neighbours are the number of such pairs that an atom of its first site has, on average.", "With the same couplings, quantum spins S would have mean-field and Curie–Weiss temperatures (S + 1)/S times as large as these classical ones.", "The remaining notes are on the crystal's structure and ground state.", "r²SCAN can choose the wrong magnetic order, or give one to a crystal that really has none."], "caution": "Some of these results are doubtful; see the notes after them.", "structure": {"cell": {"a": 5.468, "b": 11.468, "c": 7.307}, "sites": [["Sr", "8f", 0, 0.1702, 0.0738], ["Mn", "8f", 0, 0.0641, 0.6394], ["N", "8e", 0.25, 0.3595, 0.25], ["N", "8f", 0, 0.099, 0.4005]], "relaxed_in": "r²SCAN", "starting_structure": "a guess, made by putting other elements into a structure that a learned potential had relaxed, and scaling its cell"}, "values": {"neel_temperature_K": null, "mean_field_temperature_K": null, "curie_weiss_temperature_K": -133, "model_keeps_the_order": false, "magnon_bandwidth_meV": null, "mean_spins_with_what_they_induce_μB": {"Mn": 2.28}, "chief_couplings": [{"pair": "Mn–Mn", "distance_Å": 2.51, "neighbours": 1, "spins": "opposed", "J_meV": -165.9}, {"pair": "Mn–Mn", "distance_Å": 3.18, "neighbours": 2, "spins": "parallel", "J_meV": 37.8}, {"pair": "Mn–Mn", "distance_Å": 4.79, "neighbours": 4, "spins": "opposed", "J_meV": 15.8}, {"pair": "Mn–Mn", "distance_Å": 5.47, "neighbours": 1, "spins": "opposed", "J_meV": -3.8}, {"pair": "Mn–Mn", "distance_Å": 5.47, "neighbours": 2, "spins": "opposed", "J_meV": 0.9}, {"pair": "Mn–Mn", "distance_Å": 5.47, "neighbours": 2, "spins": "parallel", "J_meV": -0.8}]}, "ground_state": {"method": "r²SCAN", "program": "dft", "energy_above_hull_meV_per_atom": 36, "magnetic_order": "antiferromagnetic"}, "notes_on_the_results": {"notes": ["In this calculation it is an insulator, with a gap of 0.26 eV. That is judged on a k-mesh, between whose points so narrow a gap may close.", "All of one atom's couplings add up to: Mn +178 meV. In such a sum each counts as positive where it favours this order. The model fades them out between 7 and 14 Å, and each sum is of the faded ones, though the chief couplings are given whole. In the model, parallel spins lie 106 meV per spin above this order, with the structure held.", "Cooled in UppASD, the model ends in a spiral or canted state, 2.8 meV per spin below this order. That gain is 3.0% of the cooled state's energy. In that state the Mn–Mn pairs at 3.18 Å that are parallel in this order have a mean cosine of +0.65, and the Mn–Mn pairs at 4.79 Å that are opposed in this order have a mean cosine of −0.66.", "In a classical Monte Carlo (UppASD) the cooled state orders at 61 K, against 709 K in mean field. Since that state isn't the collinear order that was calculated, neither of its temperatures is given as a value. Couplings from small turns may not hold so far from the calculated order, so they suggest only that turning some spins would lower it.", "The response is on a k-mesh of 180 points, with a smearing of 0.05 eV.", "For Cr, Mn, Fe and Ni, r²SCAN's couplings are usually too strong (judging by Alaei et al., arXiv:2504.15764). Classical spins order too low, which partly hides that in the temperature.", "The remaining notes are on the crystal's structure and ground state.", "The crystal's relaxation moved far from the starting structure.", "Calculated moments can open a gap as narrow as this crystal's in one that is really a metal, as r²SCAN's do in TaSe₂, though a real gap may also be wider."]}, "run_times": {"this_property": ["r²SCAN single point (16 atoms, 72 k-points, spin-polarised, light settings): 19 s on 4 vCPUs (AMD EPYC).", "r²SCAN single point with exchange couplings (16 atoms, 180 k-points, spin-polarised): 8.2 min on 16 vCPUs (Intel Xeon).", "UppASD, classical Heisenberg Monte Carlo temperature scan with the model's ground state (4 spins and 406 couplings per cell, supercells of some thousands of spins): 5.0 min on 2 vCPUs (AMD EPYC).", "Together these used 2.4 vCPU-hours."]}}